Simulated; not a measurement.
{"formula": "MgCN2", "space_group": "P6_3/mmc", "property": "effective masses", "method": {"name": "r²SCAN without spin–orbit coupling or phonons, as the bare bands' conductivity masses, averaged over each edge's carriers at 300 K", "program": "The DFT code and BoltzTraP2 26.3.1", "known_error": "In our tests against HSE06 with spin–orbit coupling, r²SCAN's mean masses were 8% off for the electrons of 12 semiconductors and 13% off for the holes of nine, which were mostly too light."}, "notes": ["A carrier's mass is the harmonic mean over directions.", "The distance to the next band is the least at one k-point, among the states within 0.1 eV of the edge.", "The remaining notes are on the crystal's structure and ground state.", "The gap in r²SCAN is typically 20 to 30% too narrow, by our tests."], "structure": {"cell": {"a": 3.263, "c": 9.421}, "sites": [["Mg", "2a", 0, 0, 0], ["C", "2c", "1/3", "2/3", 0.25], ["N", "4f", "1/3", "2/3", 0.1202]], "relaxed_in": "r²SCAN", "starting_structure": "a calculated one from the Alexandria database"}, "values": {"electron_mass_mₑ": 0.75, "electron_masses_by_direction_mₑ": {"in the ab plane": 1.2, "along c": 0.42}, "electron_density_of_states_mass_mₑ": 1.9, "effective_density_of_conduction_states_at_300_K_per_cm3": 6.7e+19, "conduction_bottom_at": "M", "distance_to_the_next_conduction_band_eV": 1.2, "hole_mass_mₑ": 1.9, "hole_masses_by_direction_mₑ": {"in the ab plane": 2.6, "along c": 1.3}, "hole_density_of_states_mass_mₑ": 3.4, "effective_density_of_valence_states_at_300_K_per_cm3": 1.5e+20, "valence_top_at": "Γ", "distance_to_the_next_valence_band_eV": 0.0}, "ground_state": {"method": "r²SCAN", "program": "dft", "energy_above_hull_meV_per_atom": 0, "magnetic_order": "none"}, "notes_on_the_results": {"notes": ["Two bands meet at the valence top."]}, "run_times": {"this_property": ["r²SCAN single point with band energies, 5 runs (8 atoms, 147 k-points): from 4 s (bands at 63 k-points) to 7 s (bands at 320 k-points) on 4 vCPUs (AMD EPYC), summing to 30 s.", "BoltzTraP2, band interpolation and Boltzmann transport (8 atoms, 5 bands, 508 irreducible k-points): 10 s on 4 vCPUs (Intel Xeon).", "Together these used 2.7 vCPU-minutes."]}}